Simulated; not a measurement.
{"material": "amorphous In₀.₈Hf₀.₂O₁.₆ on 4H-SiC", "family": "amorphous insulators on GaN and silicon carbide", "design": {"channel": "4H-SiC", "host": "In", "guest": "Hf", "share": 0.2, "nitrogen": 0}, "what": "one periodic stack of amorphous In₀.₈Hf₀.₂O₁.₆ and 4H-SiC(0001), with two interfaces", "formula": "Hf8In32C120H24O76Si120", "method": "Quenched from the melt with the learned potential PET-MAD, and partly relaxed in r²SCAN with the channel's inner planes held. The barriers use this stack's line-up, HSE06 edges for the channel, and dielectric-dependent PBE0 edges for the vibrating glass. The channel is two mirrored halves, whose backs are capped with hydrogen and face each other across a gap.", "check_against_measurements": {"summary": "Barriers for holes were compared with 18 photoemission values from three groups, mostly of simple oxides on GaN. A change of insulator within one group's values was 0.63 eV off, against 1.03 eV for predicting no change, but among the metal oxides alone it was hardly better than predicting no change. Barriers for electrons failed the same check (1.6 eV off, no better than no change), and oxynitrides, the interface's own dipole and the other properties are unchecked.", "properties": {"barrier for holes": {"bar": "missed, with an error in a change of 0.63 eV, where 0.5 was allowed and predicting no change gives 1.03", "least_change_taken_as_resolved": "0.65 eV"}}, "failed": {"barrier for electrons": "an error in a change of 1.63 eV, against a bar of 0.50 and 1.60 for predicting no change"}}, "known_limit": "Against 12 measured cases on GaN and SiC, ten of this method's conduction edges were within about 0.8 eV, as often high as low. MgO's was about 3 eV too low, and that of an oxide of Al and Ti 1.5 eV too high. So a change in the barrier for electrons between insulators was no better than predicting none.", "caveats": ["By our own rule, a cell is partly crystallised if its cations' strongest Bragg peak is over half a perfect crystal's. Glassy ones have 0.15 to 0.4 of it, and some lie between.", "The hybrid's gaps of these glasses can miss those of real films by about 2 eV either way. Silica's is 9.9 eV against a measured 8.9 (Afanas'ev and Stesmans, 2000), and MgO's barriers on GaN are 2.3 eV for holes and 0.1 for electrons, against a measured 1.2 and 2.8 (Supardan and colleagues, 2019)."], "quench_ps": 13.8, "partly_crystallised": false, "strongest_bragg_peak_of_the_cations": 0.403, "barriers_ev": {"electrons": -2.06, "holes": 2.111}, "r2scan_gap_at_one_k_point_ev": 1.326, "largest_force_left_ev_angstrom": 0.148, "structure_from_learned_potential": {"lattice_angstrom": [[9.228, 5.328, 0.0], [-9.228, 5.328, 0.0], [0.0, 0.0, 44.772]], "sites_fractional": [["Si", 0.995, 0.5033, 0.6126], ["Si", 0.1662, 0.8381, 0.6135], ["Si", 0.0006, 0.0029, 0.6114], ["Si", 0.1642, 0.3347, 0.61], ["Si", 0.3323, 0.6697, 0.6118], ["Si", 0.3348, 0.171, 0.6094], ["Si", 0.4996, 0.5008, 0.6131], ["Si", 0.665, 0.8343, 0.6132], ["Si", 0.4977, 0.0061, 0.6119], ["Si", 0.6709, 0.3396, 0.6123], ["Si", 0.8331, 0.6691, 0.6128], ["Si", 0.8284, 0.1665, 0.6134], ["C", 0.1652, 0.6691, 0.599], ["C", 0.3313, 0.0015, 0.5974], ["C", 0.1652, 0.1684, 0.597], ["C", 0.3338, 0.5026, 0.5981], ["C", 0.5004, 0.8371, 0.5991], ["C", 0.5032, 0.3382, 0.5978], ["C", 0.6649, 0.6686, 0.5989], ["C", 0.8315, 1.0, 0.5989], ["C", 0.6656, 0.1702, 0.598], ["C", 0.8335, 0.5047, 0.5976], ["C", 0.9996, 0.8358, 0.5983], ["C", 0.9963, 0.3354, 0.5985], ["Si", 0.1661, 0.667, 0.5564], ["Si", 0.3328, 0.9997, 0.5557], ["Si", 0.166, 0.1665, 0.5553], ["Si", 0.3338, 0.5007, 0.5559], ["Si", 0.5004, 0.834, 0.5563], ["Si", 0.5012, 0.3347, 0.5558], ["Si", 0.6663, 0.667, 0.5564], ["Si", 0.8326, 0.9995, 0.5563], ["Si", 0.6665, 0.1675, 0.5561], ["Si", 0.8335, 0.5008, 0.5558], ["Si", 0.9999, 0.8335, 0.5562], ["Si", 0.9987, 0.3337, 0.5562], ["C", 0.1667, 0.5, 0.5419], ["C", 0.3333, 0.8333, 0.5419], ["C", 0.1667, 1.0, 0.5419], ["C", 0.3333, 0.3333, 0.5419], ["C", 0.5, 0.6667, 0.5419], ["C", 0.5, 0.1667, 0.5419], ["C", 0.6667, 0.5, 0.5419], ["C", 0.8333, 0.8333, 0.5419], ["C", 0.6667, 1.0, 0.5419], ["C", 0.8333, 0.3333, 0.5419], ["C", 0.0, 0.6667, 0.5419], ["C", 0.0, 0.1667, 0.5419], ["Si", 0.1667, 0.5, 0.4996], ["Si", 0.3333, 0.8333, 0.4996], ["Si", 0.1667, 1.0, 0.4996], ["Si", 0.3333, 0.3333, 0.4996], ["Si", 0.5, 0.6667, 0.4996], ["Si", 0.5, 0.1667, 0.4996], ["Si", 0.6667, 0.5, 0.4996], ["Si", 0.8333, 0.8333, 0.4996], ["Si", 0.6667, 1.0, 0.4996], ["Si", 0.8333, 0.3333, 0.4996], ["Si", 0.0, 0.6667, 0.4996], ["Si", 0.0, 0.1667, 0.4996], ["C", 0.1667, 0.6667, 0.4855], ["C", 0.3333, 0.0, 0.4855], ["C", 0.1667, 0.1667, 0.4855], ["C", 0.3333, 0.5, 0.4855], ["C", 0.5, 0.8333, 0.4855], ["C", 0.5, 0.3333, 0.4855], ["C", 0.6667, 0.6667, 0.4855], ["C", 0.8333, 0.0, 0.4855], ["C", 0.6667, 0.1667, 0.4855], ["C", 0.8333, 0.5, 0.4855], ["C", 0.0, 0.8333, 0.4855], ["C", 0.0, 0.3333, 0.4855], ["Si", 0.1667, 0.6667, 0.4434], ["Si", 0.3333, 0.0, 0.4434], ["Si", 0.1667, 0.1667, 0.4434], ["Si", 0.3333, 0.5, 0.4434], ["Si", 0.5, 0.8333, 0.4434], ["Si", 0.5, 0.3333, 0.4434], ["Si", 0.6667, 0.6667, 0.4434], ["Si", 0.8333, 0.0, 0.4434], ["Si", 0.6667, 0.1667, 0.4434], ["Si", 0.8333, 0.5, 0.4434], ["Si", 0.0, 0.8333, 0.4434], ["Si", 0.0, 0.3333, 0.4434], ["C", 1.0, 0.5, 0.4294], ["C", 0.1667, 0.8333, 0.4294], ["C", 0.0, 0.0, 0.4294], ["C", 0.1667, 0.3333, 0.4294], ["C", 0.3333, 0.6667, 0.4294], ["C", 0.3333, 0.1667, 0.4294], ["C", 0.5, 0.5, 0.4294], ["C", 0.6667, 0.8333, 0.4294], ["C", 0.5, 1.0, 0.4294], ["C", 0.6667, 0.3333, 0.4294], ["C", 0.8333, 0.6667, 0.4294], ["C", 0.8333, 0.1667, 0.4294], ["Si", 1.0, 0.5, 0.3871], ["Si", 0.1667, 0.8333, 0.3871], ["Si", 0.0, 0.0, 0.3871], ["Si", 0.1667, 0.3333, 0.3871], ["Si", 0.3333, 0.6667, 0.3871], ["Si", 0.3333, 0.1667, 0.3871], ["Si", 0.5, 0.5, 0.3871], ["Si", 0.6667, 0.8333, 0.3871], ["Si", 0.5, 1.0, 0.3871], ["Si", 0.6667, 0.3333, 0.3871], ["Si", 0.8333, 0.6667, 0.3871], ["Si", 0.8333, 0.1667, 0.3871], ["C", 0.1667, 0.6667, 0.3731], ["C", 0.3333, 0.0, 0.3731], ["C", 0.1667, 0.1667, 0.3731], ["C", 0.3333, 0.5, 0.3731], ["C", 0.5, 0.8333, 0.3731], ["C", 0.5, 0.3333, 0.3731], ["C", 0.6667, 0.6667, 0.3731], ["C", 0.8333, 0.0, 0.3731], ["C", 0.6667, 0.1667, 0.3731], ["C", 0.8333, 0.5, 0.3731], ["C", 0.0, 0.8333, 0.3731], ["C", 0.0, 0.3333, 0.3731], ["H", 0.1667, 0.6667, 0.3492], ["H", 0.3333, 0.0, 0.3492], ["H", 0.1667, 0.1667, 0.3492], ["H", 0.3333, 0.5, 0.3492], ["H", 0.5, 0.8333, 0.3492], ["H", 0.5, 0.3333, 0.3492], ["H", 0.6667, 0.6667, 0.3492], ["H", 0.8333, 0.0, 0.3492], ["H", 0.6667, 0.1667, 0.3492], ["H", 0.8333, 0.5, 0.3492], ["H", 0.0, 0.8333, 0.3492], ["H", 0.0, 0.3333, 0.3492], ["Si", 0.0024, 0.4982, 0.0], ["Si", 0.166, 0.834, 0.9987], ["Si", 0.9979, 0.9967, 0.9997], ["Si", 0.1648, 0.3308, 0.9994], ["Si", 0.3335, 0.6672, 0.9977], ["Si", 0.3331, 0.1715, 0.0005], ["Si", 0.5006, 0.5051, 0.0], ["Si", 0.6673, 0.8354, 0.9985], ["Si", 0.5004, 0.005, 0.9999], ["Si", 0.6645, 0.3372, 0.0016], ["Si", 0.8343, 0.6669, 0.9989], ["Si", 0.8343, 0.1683, 0.9996], ["C", 0.1682, 0.6685, 0.0131], ["C", 0.332, 0.0019, 0.0133], ["C", 0.1641, 0.1654, 0.014], ["C", 0.3309, 0.5007, 0.0133], ["C", 0.4997, 0.835, 0.0126], ["C", 0.4983, 0.3369, 0.0149], ["C", 0.6693, 0.6705, 0.0135], ["C", 0.8325, 0.0008, 0.0135], ["C", 0.6675, 0.1693, 0.0141], ["C", 0.8357, 0.5019, 0.0138], ["C", 0.0002, 0.8323, 0.0138], ["C", 0.0002, 0.3324, 0.0143], ["Si", 0.1672, 0.6672, 0.0556], ["Si", 0.3327, 1.0, 0.0558], ["Si", 0.166, 0.1665, 0.0561], ["Si", 0.3325, 0.5002, 0.0556], ["Si", 0.4998, 0.8332, 0.0554], ["Si", 0.4994, 0.334, 0.0565], ["Si", 0.6675, 0.6677, 0.0558], ["Si", 0.833, 1.0, 0.0558], ["Si", 0.667, 0.1669, 0.0562], ["Si", 0.8341, 0.5008, 0.056], ["Si", 0.0, 0.8329, 0.0559], ["Si", 0.0001, 0.3331, 0.0562], ["C", 0.1667, 0.5, 0.0702], ["C", 0.3333, 0.8333, 0.0702], ["C", 0.1667, 1.0, 0.0702], ["C", 0.3333, 0.3333, 0.0702], ["C", 0.5, 0.6667, 0.0702], ["C", 0.5, 0.1667, 0.0702], ["C", 0.6667, 0.5, 0.0702], ["C", 0.8333, 0.8333, 0.0702], ["C", 0.6667, 1.0, 0.0702], ["C", 0.8333, 0.3333, 0.0702], ["C", 0.0, 0.6667, 0.0702], ["C", 0.0, 0.1667, 0.0702], ["Si", 0.1667, 0.5, 0.1125], ["Si", 0.3333, 0.8333, 0.1125], ["Si", 0.1667, 1.0, 0.1125], ["Si", 0.3333, 0.3333, 0.1125], ["Si", 0.5, 0.6667, 0.1125], ["Si", 0.5, 0.1667, 0.1125], ["Si", 0.6667, 0.5, 0.1125], ["Si", 0.8333, 0.8333, 0.1125], ["Si", 0.6667, 1.0, 0.1125], ["Si", 0.8333, 0.3333, 0.1125], ["Si", 0.0, 0.6667, 0.1125], ["Si", 0.0, 0.1667, 0.1125], ["C", 0.1667, 0.6667, 0.1266], ["C", 0.3333, 0.0, 0.1266], ["C", 0.1667, 0.1667, 0.1266], ["C", 0.3333, 0.5, 0.1266], ["C", 0.5, 0.8333, 0.1266], ["C", 0.5, 0.3333, 0.1266], ["C", 0.6667, 0.6667, 0.1266], ["C", 0.8333, 0.0, 0.1266], ["C", 0.6667, 0.1667, 0.1266], ["C", 0.8333, 0.5, 0.1266], ["C", 0.0, 0.8333, 0.1266], ["C", 0.0, 0.3333, 0.1266], ["Si", 0.1667, 0.6667, 0.1687], ["Si", 0.3333, 0.0, 0.1687], ["Si", 0.1667, 0.1667, 0.1687], ["Si", 0.3333, 0.5, 0.1687], ["Si", 0.5, 0.8333, 0.1687], ["Si", 0.5, 0.3333, 0.1687], ["Si", 0.6667, 0.6667, 0.1687], ["Si", 0.8333, 0.0, 0.1687], ["Si", 0.6667, 0.1667, 0.1687], ["Si", 0.8333, 0.5, 0.1687], ["Si", 0.0, 0.8333, 0.1687], ["Si", 0.0, 0.3333, 0.1687], ["C", 1.0, 0.5, 0.1827], ["C", 0.1667, 0.8333, 0.1827], ["C", 0.0, 0.0, 0.1827], ["C", 0.1667, 0.3333, 0.1827], ["C", 0.3333, 0.6667, 0.1827], ["C", 0.3333, 0.1667, 0.1827], ["C", 0.5, 0.5, 0.1827], ["C", 0.6667, 0.8333, 0.1827], ["C", 0.5, 1.0, 0.1827], ["C", 0.6667, 0.3333, 0.1827], ["C", 0.8333, 0.6667, 0.1827], ["C", 0.8333, 0.1667, 0.1827], ["Si", 1.0, 0.5, 0.225], ["Si", 0.1667, 0.8333, 0.225], ["Si", 0.0, 0.0, 0.225], ["Si", 0.1667, 0.3333, 0.225], ["Si", 0.3333, 0.6667, 0.225], ["Si", 0.3333, 0.1667, 0.225], ["Si", 0.5, 0.5, 0.225], ["Si", 0.6667, 0.8333, 0.225], ["Si", 0.5, 1.0, 0.225], ["Si", 0.6667, 0.3333, 0.225], ["Si", 0.8333, 0.6667, 0.225], ["Si", 0.8333, 0.1667, 0.225], ["C", 0.1667, 0.6667, 0.239], ["C", 0.3333, 0.0, 0.239], ["C", 0.1667, 0.1667, 0.239], ["C", 0.3333, 0.5, 0.239], ["C", 0.5, 0.8333, 0.239], ["C", 0.5, 0.3333, 0.239], ["C", 0.6667, 0.6667, 0.239], ["C", 0.8333, 0.0, 0.239], ["C", 0.6667, 0.1667, 0.239], ["C", 0.8333, 0.5, 0.239], ["C", 0.0, 0.8333, 0.239], ["C", 0.0, 0.3333, 0.239], ["H", 0.1667, 0.6667, 0.2629], ["H", 0.3333, 0.0, 0.2629], ["H", 0.1667, 0.1667, 0.2629], ["H", 0.3333, 0.5, 0.2629], ["H", 0.5, 0.8333, 0.2629], ["H", 0.5, 0.3333, 0.2629], ["H", 0.6667, 0.6667, 0.2629], ["H", 0.8333, 0.0, 0.2629], ["H", 0.6667, 0.1667, 0.2629], ["H", 0.8333, 0.5, 0.2629], ["H", 0.0, 0.8333, 0.2629], ["H", 0.0, 0.3333, 0.2629], ["In", 0.1843, 0.4703, 0.9304], ["In", 0.8503, 0.8379, 0.6737], ["O", 0.6646, 0.8377, 0.9614], ["In", 0.3131, 0.9579, 0.6815], ["O", 0.8757, 0.0734, 0.7672], ["In", 0.0024, 0.6367, 0.9349], ["O", 0.4487, 0.9056, 0.7047], ["O", 0.8699, 0.8234, 0.7173], ["In", 0.5218, 0.3336, 0.6777], ["In", 0.977, 0.0842, 0.8076], ["O", 0.3379, 0.1826, 0.6455], ["O", 0.6808, 0.4931, 0.7065], ["O", 0.7488, 0.7446, 0.769], ["O", 0.8329, 0.6703, 0.649], ["O", 0.32, 0.5924, 0.8549], ["O", 0.4991, 0.4982, 0.6504], ["In", 0.4959, 0.8546, 0.9351], ["O", 0.8149, 0.1549, 0.6489], ["O", 0.0852, 0.5311, 0.8051], ["O", 0.5665, 0.7693, 0.9003], ["Hf", 0.0187, 0.6852, 0.8147], ["O", 0.868, 0.9408, 0.8997], ["O", 0.6094, 0.4118, 0.7833], ["O", 0.6303, 0.5486, 0.9072], ["In", 0.7709, 0.5102, 0.8811], ["O", 0.1058, 0.0657, 0.8434], ["O", 0.1647, 0.833, 0.9614], ["O", 0.7467, 0.2356, 0.7978], ["O", 0.0397, 0.2771, 0.9024], ["O", 0.3654, 0.9161, 0.9048], ["In", 0.6082, 0.0289, 0.8143], ["O", 0.3409, 0.1641, 0.698], ["In", 0.3565, 0.8869, 0.7498], ["In", 0.7526, 0.7509, 0.9298], ["Hf", 0.9509, 0.2074, 0.7311], ["O", 0.0121, 0.4904, 0.9637], ["O", 0.924, 0.7165, 0.9013], ["O", 0.8335, 0.4116, 0.9133], ["O", 0.6159, 0.5702, 0.8429], ["O", 0.9788, 0.616, 0.7148], ["Hf", 0.9938, 0.7733, 0.7406], ["O", 0.5112, 0.2049, 0.9169], ["O", 0.1644, 0.8449, 0.6496], ["O", 0.0073, 0.0109, 0.6489], ["O", 0.4919, 0.9175, 0.8525], ["In", 0.234, 0.0116, 0.8139], ["O", 0.5059, 0.5195, 0.9643], ["Hf", 0.3268, 0.528, 0.7444], ["O", 0.6584, 0.0587, 0.9111], ["In", 0.6928, 0.8859, 0.747], ["O", 0.8405, 0.6654, 0.962], ["O", 0.2424, 0.6616, 0.7441], ["O", 0.1718, 0.8389, 0.7833], ["O", 0.6622, 0.8285, 0.6518], ["In", 0.0031, 0.1211, 0.9328], ["O", 0.0559, 0.2834, 0.8308], ["O", 0.4488, 0.1332, 0.822], ["In", 0.4876, 0.6602, 0.6783], ["In", 0.6209, 0.5438, 0.7471], ["In", 0.0296, 0.5141, 0.7587], ["O", 0.6459, 0.2367, 0.7002], ["O", 0.6868, 0.3578, 0.6486], ["In", 0.7114, 0.7349, 0.8136], ["O", 0.5433, 0.6839, 0.7245], ["O", 0.3339, 0.1833, 0.9639], ["O", 0.1615, 0.332, 0.6466], ["O", 0.9205, 0.7966, 0.8274], ["O", 0.7566, 0.9416, 0.8267], ["O", 0.9849, 0.5062, 0.6495], ["O", 0.4882, 0.0125, 0.6482], ["O", 0.9736, 0.3455, 0.6959], ["O", 0.3315, 0.4058, 0.9058], ["In", 0.2858, 0.7533, 0.8719], ["O", 0.1883, 0.924, 0.725], ["In", 0.2953, 0.0192, 0.9339], ["O", 0.0986, 0.1553, 0.7161], ["O", 0.7796, 0.0273, 0.7102], ["In", 0.1798, 0.2492, 0.873], ["Hf", 0.2704, 0.1576, 0.7425], ["O", 0.1671, 0.8282, 0.8471], ["In", 0.1488, 0.4943, 0.6718], ["O", 0.168, 0.0724, 0.9046], ["Hf", 0.7156, 0.2361, 0.9364], ["In", 0.8939, 0.3386, 0.8329], ["In", 0.0241, 0.8965, 0.8744], ["In", 0.4804, 0.5714, 0.8778], ["O", 0.895, 0.5256, 0.8442], ["O", 0.7387, 0.158, 0.8554], ["O", 0.8434, 0.3417, 0.7397], ["In", 0.2503, 0.4759, 0.8157], ["O", 0.5032, 0.0181, 0.9632], ["O", 0.8355, 0.1739, 0.9627], ["O", 0.1547, 0.1002, 0.7811], ["O", 0.302, 0.4915, 0.6981], ["O", 0.1205, 0.3714, 0.7555], ["In", 0.7133, 0.9653, 0.8752], ["Hf", 0.5191, 0.3533, 0.8246], ["In", 0.5306, 0.1109, 0.8765], ["O", 0.4272, 0.1147, 0.756], ["O", 0.9882, 0.9792, 0.9635], ["In", 0.6494, 0.0597, 0.6808], ["O", 0.6553, 0.34, 0.9656], ["O", 0.1559, 0.3168, 0.9627], ["In", 0.645, 0.2536, 0.7602], ["O", 0.6006, 0.3255, 0.8616], ["O", 0.3375, 0.3463, 0.837], ["O", 0.5501, 0.9321, 0.7717], ["O", 0.3316, 0.6674, 0.6488], ["O", 0.4192, 0.5743, 0.7852], ["Hf", 0.8344, 0.4283, 0.6918], ["O", 0.3366, 0.6679, 0.9606], ["In", 0.478, 0.3673, 0.9344], ["O", 0.1552, 0.6192, 0.907], ["O", 0.3943, 0.3721, 0.7415], ["O", 0.9143, 0.6191, 0.7738], ["In", 0.1763, 0.1842, 0.6734]]}, "structure_after_r2scan": {"lattice_angstrom": [[9.228, 5.328, 0.0], [-9.228, 5.328, 0.0], [0.0, 0.0, 44.772]], "sites_fractional": [["Si", 0.9935, 0.497, 0.6121], ["Si", 0.1638, 0.8345, 0.614], ["Si", 0.0006, 0.0029, 0.612], ["Si", 0.1629, 0.3337, 0.6099], ["Si", 0.329, 0.665, 0.6123], ["Si", 0.333, 0.1708, 0.6101], ["Si", 0.4998, 0.4989, 0.6134], ["Si", 0.662, 0.8315, 0.6127], ["Si", 0.4955, 0.0023, 0.6115], ["Si", 0.6686, 0.3347, 0.6121], ["Si", 0.8322, 0.6695, 0.6135], ["Si", 0.8272, 0.1667, 0.6134], ["C", 0.1631, 0.6661, 0.5993], ["C", 0.3293, 0.0004, 0.5981], ["C", 0.1645, 0.1675, 0.5972], ["C", 0.3337, 0.501, 0.5983], ["C", 0.4969, 0.8333, 0.5991], ["C", 0.5024, 0.336, 0.5981], ["C", 0.6638, 0.667, 0.5989], ["C", 0.8301, 0.9993, 0.5997], ["C", 0.6638, 0.1669, 0.5977], ["C", 0.8316, 0.5027, 0.5983], ["C", 0.999, 0.835, 0.5987], ["C", 0.9948, 0.3318, 0.5977], ["Si", 0.1658, 0.6665, 0.5564], ["Si", 0.3323, 0.9997, 0.5559], ["Si", 0.1659, 0.1662, 0.5554], ["Si", 0.334, 0.5005, 0.556], ["Si", 0.4995, 0.833, 0.5562], ["Si", 0.5011, 0.3343, 0.5558], ["Si", 0.666, 0.6665, 0.5563], ["Si", 0.8325, 0.9996, 0.5564], ["Si", 0.6663, 0.167, 0.5559], ["Si", 0.8331, 0.5007, 0.5561], ["Si", 1.0, 0.8335, 0.5564], ["Si", 0.9984, 0.3328, 0.5558], ["C", 0.1667, 0.5, 0.5419], ["C", 0.3333, 0.8333, 0.5419], ["C", 0.1667, 1.0, 0.5419], ["C", 0.3333, 0.3333, 0.5419], ["C", 0.5, 0.6667, 0.5419], ["C", 0.5, 0.1667, 0.5419], ["C", 0.6667, 0.5, 0.5419], ["C", 0.8333, 0.8333, 0.5419], ["C", 0.6667, 1.0, 0.5419], ["C", 0.8333, 0.3333, 0.5419], ["C", 0.0, 0.6667, 0.5419], ["C", 0.0, 0.1667, 0.5419], ["Si", 0.1667, 0.5, 0.4996], ["Si", 0.3333, 0.8333, 0.4996], ["Si", 0.1667, 1.0, 0.4996], ["Si", 0.3333, 0.3333, 0.4996], ["Si", 0.5, 0.6667, 0.4996], ["Si", 0.5, 0.1667, 0.4996], ["Si", 0.6667, 0.5, 0.4996], ["Si", 0.8333, 0.8333, 0.4996], ["Si", 0.6667, 1.0, 0.4996], ["Si", 0.8333, 0.3333, 0.4996], ["Si", 0.0, 0.6667, 0.4996], ["Si", 0.0, 0.1667, 0.4996], ["C", 0.1667, 0.6667, 0.4855], ["C", 0.3333, 0.0, 0.4855], ["C", 0.1667, 0.1667, 0.4855], ["C", 0.3333, 0.5, 0.4855], ["C", 0.5, 0.8333, 0.4855], ["C", 0.5, 0.3333, 0.4855], ["C", 0.6667, 0.6667, 0.4855], ["C", 0.8333, 0.0, 0.4855], ["C", 0.6667, 0.1667, 0.4855], ["C", 0.8333, 0.5, 0.4855], ["C", 0.0, 0.8333, 0.4855], ["C", 0.0, 0.3333, 0.4855], ["Si", 0.1667, 0.6667, 0.4434], ["Si", 0.3333, 0.0, 0.4434], ["Si", 0.1667, 0.1667, 0.4434], ["Si", 0.3333, 0.5, 0.4434], ["Si", 0.5, 0.8333, 0.4434], ["Si", 0.5, 0.3333, 0.4434], ["Si", 0.6667, 0.6667, 0.4434], ["Si", 0.8333, 0.0, 0.4434], ["Si", 0.6667, 0.1667, 0.4434], ["Si", 0.8333, 0.5, 0.4434], ["Si", 0.0, 0.8333, 0.4434], ["Si", 0.0, 0.3333, 0.4434], ["C", 1.0, 0.5, 0.4294], ["C", 0.1667, 0.8333, 0.4294], ["C", 0.0, 0.0, 0.4294], ["C", 0.1667, 0.3333, 0.4294], ["C", 0.3333, 0.6667, 0.4294], ["C", 0.3333, 0.1667, 0.4294], ["C", 0.5, 0.5, 0.4294], ["C", 0.6667, 0.8333, 0.4294], ["C", 0.5, 1.0, 0.4294], ["C", 0.6667, 0.3333, 0.4294], ["C", 0.8333, 0.6667, 0.4294], ["C", 0.8333, 0.1667, 0.4294], ["Si", 1.0, 0.5, 0.3871], ["Si", 0.1667, 0.8333, 0.3871], ["Si", 0.0, 0.0, 0.3871], ["Si", 0.1667, 0.3333, 0.3871], ["Si", 0.3333, 0.6667, 0.3871], ["Si", 0.3333, 0.1667, 0.3871], ["Si", 0.5, 0.5, 0.3871], ["Si", 0.6667, 0.8333, 0.3871], ["Si", 0.5, 1.0, 0.3871], ["Si", 0.6667, 0.3333, 0.3871], ["Si", 0.8333, 0.6667, 0.3871], ["Si", 0.8333, 0.1667, 0.3871], ["C", 0.1667, 0.6667, 0.3731], ["C", 0.3333, 0.0, 0.3731], ["C", 0.1667, 0.1667, 0.3731], ["C", 0.3333, 0.5, 0.3731], ["C", 0.5, 0.8333, 0.3731], ["C", 0.5, 0.3333, 0.3731], ["C", 0.6667, 0.6667, 0.3731], ["C", 0.8333, 0.0, 0.3731], ["C", 0.6667, 0.1667, 0.3731], ["C", 0.8333, 0.5, 0.3731], ["C", 0.0, 0.8333, 0.3731], ["C", 0.0, 0.3333, 0.3731], ["H", 0.1667, 0.6667, 0.3492], ["H", 0.3333, 0.0, 0.3492], ["H", 0.1667, 0.1667, 0.3492], ["H", 0.3333, 0.5, 0.3492], ["H", 0.5, 0.8333, 0.3492], ["H", 0.5, 0.3333, 0.3492], ["H", 0.6667, 0.6667, 0.3492], ["H", 0.8333, 0.0, 0.3492], ["H", 0.6667, 0.1667, 0.3492], ["H", 0.8333, 0.5, 0.3492], ["H", 0.0, 0.8333, 0.3492], ["H", 0.0, 0.3333, 0.3492], ["Si", 0.0038, 0.4956, 0.0005], ["Si", 0.1674, 0.8313, 0.999], ["Si", 0.0004, 0.9949, 0.0003], ["Si", 0.166, 0.3284, 1.0], ["Si", 0.3351, 0.6646, 0.998], ["Si", 0.3351, 0.1693, 0.0005], ["Si", 0.5036, 0.5032, 0.9997], ["Si", 0.6698, 0.8333, 0.999], ["Si", 0.5014, 0.0016, 0.9999], ["Si", 0.6664, 0.3343, 0.0014], ["Si", 0.8367, 0.6647, 0.9993], ["Si", 0.8358, 0.1661, 0.0005], ["C", 0.1696, 0.6662, 0.0132], ["C", 0.3337, 0.9998, 0.0132], ["C", 0.1666, 0.1637, 0.0142], ["C", 0.3334, 0.4987, 0.013], ["C", 0.5015, 0.833, 0.0126], ["C", 0.5007, 0.3353, 0.0146], ["C", 0.671, 0.6685, 0.0135], ["C", 0.8345, 0.999, 0.0137], ["C", 0.6683, 0.1667, 0.014], ["C", 0.8365, 0.4991, 0.0138], ["C", 0.0019, 0.8302, 0.014], ["C", 0.0015, 0.3302, 0.0147], ["Si", 0.1674, 0.6668, 0.0557], ["Si", 0.3329, 0.9996, 0.0559], ["Si", 0.1665, 0.1661, 0.0562], ["Si", 0.333, 0.4998, 0.0557], ["Si", 0.5, 0.8329, 0.0555], ["Si", 0.4998, 0.3339, 0.0564], ["Si", 0.6678, 0.6673, 0.0558], ["Si", 0.8333, 0.9996, 0.056], ["Si", 0.667, 0.1665, 0.0562], ["Si", 0.8341, 0.5002, 0.0561], ["Si", 0.0003, 0.8325, 0.056], ["Si", 0.0002, 0.3326, 0.0564], ["C", 0.1667, 0.5, 0.0702], ["C", 0.3333, 0.8333, 0.0702], ["C", 0.1667, 1.0, 0.0702], ["C", 0.3333, 0.3333, 0.0702], ["C", 0.5, 0.6667, 0.0702], ["C", 0.5, 0.1667, 0.0702], ["C", 0.6667, 0.5, 0.0702], ["C", 0.8333, 0.8333, 0.0702], ["C", 0.6667, 1.0, 0.0702], ["C", 0.8333, 0.3333, 0.0702], ["C", 0.0, 0.6667, 0.0702], ["C", 0.0, 0.1667, 0.0702], ["Si", 0.1667, 0.5, 0.1125], ["Si", 0.3333, 0.8333, 0.1125], ["Si", 0.1667, 1.0, 0.1125], ["Si", 0.3333, 0.3333, 0.1125], ["Si", 0.5, 0.6667, 0.1125], ["Si", 0.5, 0.1667, 0.1125], ["Si", 0.6667, 0.5, 0.1125], ["Si", 0.8333, 0.8333, 0.1125], ["Si", 0.6667, 1.0, 0.1125], ["Si", 0.8333, 0.3333, 0.1125], ["Si", 0.0, 0.6667, 0.1125], ["Si", 0.0, 0.1667, 0.1125], ["C", 0.1667, 0.6667, 0.1266], ["C", 0.3333, 0.0, 0.1266], ["C", 0.1667, 0.1667, 0.1266], ["C", 0.3333, 0.5, 0.1266], ["C", 0.5, 0.8333, 0.1266], ["C", 0.5, 0.3333, 0.1266], ["C", 0.6667, 0.6667, 0.1266], ["C", 0.8333, 0.0, 0.1266], ["C", 0.6667, 0.1667, 0.1266], ["C", 0.8333, 0.5, 0.1266], ["C", 0.0, 0.8333, 0.1266], ["C", 0.0, 0.3333, 0.1266], ["Si", 0.1667, 0.6667, 0.1687], ["Si", 0.3333, 0.0, 0.1687], ["Si", 0.1667, 0.1667, 0.1687], ["Si", 0.3333, 0.5, 0.1687], ["Si", 0.5, 0.8333, 0.1687], ["Si", 0.5, 0.3333, 0.1687], ["Si", 0.6667, 0.6667, 0.1687], ["Si", 0.8333, 0.0, 0.1687], ["Si", 0.6667, 0.1667, 0.1687], ["Si", 0.8333, 0.5, 0.1687], ["Si", 0.0, 0.8333, 0.1687], ["Si", 0.0, 0.3333, 0.1687], ["C", 1.0, 0.5, 0.1827], ["C", 0.1667, 0.8333, 0.1827], ["C", 0.0, 0.0, 0.1827], ["C", 0.1667, 0.3333, 0.1827], ["C", 0.3333, 0.6667, 0.1827], ["C", 0.3333, 0.1667, 0.1827], ["C", 0.5, 0.5, 0.1827], ["C", 0.6667, 0.8333, 0.1827], ["C", 0.5, 1.0, 0.1827], ["C", 0.6667, 0.3333, 0.1827], ["C", 0.8333, 0.6667, 0.1827], ["C", 0.8333, 0.1667, 0.1827], ["Si", 1.0, 0.5, 0.225], ["Si", 0.1667, 0.8333, 0.225], ["Si", 0.0, 0.0, 0.225], ["Si", 0.1667, 0.3333, 0.225], ["Si", 0.3333, 0.6667, 0.225], ["Si", 0.3333, 0.1667, 0.225], ["Si", 0.5, 0.5, 0.225], ["Si", 0.6667, 0.8333, 0.225], ["Si", 0.5, 1.0, 0.225], ["Si", 0.6667, 0.3333, 0.225], ["Si", 0.8333, 0.6667, 0.225], ["Si", 0.8333, 0.1667, 0.225], ["C", 0.1667, 0.6667, 0.239], ["C", 0.3333, 0.0, 0.239], ["C", 0.1667, 0.1667, 0.239], ["C", 0.3333, 0.5, 0.239], ["C", 0.5, 0.8333, 0.239], ["C", 0.5, 0.3333, 0.239], ["C", 0.6667, 0.6667, 0.239], ["C", 0.8333, 0.0, 0.239], ["C", 0.6667, 0.1667, 0.239], ["C", 0.8333, 0.5, 0.239], ["C", 0.0, 0.8333, 0.239], ["C", 0.0, 0.3333, 0.239], ["H", 0.1667, 0.6667, 0.2629], ["H", 0.3333, 0.0, 0.2629], ["H", 0.1667, 0.1667, 0.2629], ["H", 0.3333, 0.5, 0.2629], ["H", 0.5, 0.8333, 0.2629], ["H", 0.5, 0.3333, 0.2629], ["H", 0.6667, 0.6667, 0.2629], ["H", 0.8333, 0.0, 0.2629], ["H", 0.6667, 0.1667, 0.2629], ["H", 0.8333, 0.5, 0.2629], ["H", 0.0, 0.8333, 0.2629], ["H", 0.0, 0.3333, 0.2629], ["In", 0.1949, 0.4623, 0.9306], ["In", 0.8509, 0.8475, 0.6745], ["O", 0.67, 0.8342, 0.9617], ["In", 0.3226, 0.9341, 0.681], ["O", 0.8828, 0.0268, 0.7661], ["In", 0.0107, 0.6302, 0.9357], ["O", 0.445, 0.8491, 0.702], ["O", 0.8618, 0.7703, 0.7153], ["In", 0.5196, 0.3219, 0.6775], ["In", 0.9907, 0.0505, 0.8072], ["O", 0.3375, 0.1908, 0.6463], ["O", 0.6976, 0.4416, 0.7078], ["O", 0.7234, 0.6883, 0.7693], ["O", 0.8303, 0.6772, 0.6495], ["O", 0.3262, 0.5768, 0.8542], ["O", 0.5043, 0.4959, 0.6509], ["In", 0.5034, 0.8454, 0.9352], ["O", 0.8085, 0.1654, 0.6496], ["O", 0.0821, 0.4939, 0.8031], ["O", 0.5737, 0.7508, 0.9008], ["Hf", 0.0449, 0.6707, 0.8115], ["O", 0.8777, 0.9279, 0.9022], ["O", 0.6187, 0.3695, 0.7827], ["O", 0.6378, 0.5308, 0.906], ["In", 0.7872, 0.501, 0.8795], ["O", 0.1117, 0.043, 0.8456], ["O", 0.1688, 0.828, 0.9616], ["O", 0.7476, 0.194, 0.7962], ["O", 0.0472, 0.264, 0.9027], ["O", 0.3761, 0.905, 0.904], ["In", 0.6217, 0.9884, 0.8134], ["O", 0.3534, 0.1345, 0.6976], ["In", 0.365, 0.8451, 0.7508], ["In", 0.746, 0.7306, 0.9306], ["Hf", 0.9554, 0.1642, 0.7304], ["O", 0.0139, 0.4836, 0.9643], ["O", 0.9287, 0.7013, 0.9013], ["O", 0.8435, 0.4026, 0.913], ["O", 0.6379, 0.555, 0.8431], ["O", 0.0042, 0.5512, 0.7051], ["Hf", 0.9958, 0.708, 0.7266], ["O", 0.5211, 0.1969, 0.9151], ["O", 0.1617, 0.8369, 0.6504], ["O", 0.0095, 0.0158, 0.6494], ["O", 0.5013, 0.8948, 0.8519], ["In", 0.2406, 0.9837, 0.8162], ["O", 0.5161, 0.5174, 0.9636], ["Hf", 0.3324, 0.4852, 0.7438], ["O", 0.6697, 0.0473, 0.9115], ["In", 0.7014, 0.8404, 0.7451], ["O", 0.845, 0.66, 0.9623], ["O", 0.2502, 0.6216, 0.7436], ["O", 0.2384, 0.8126, 0.7916], ["O", 0.6548, 0.8269, 0.6515], ["In", 0.984, 0.1142, 0.9356], ["O", 0.0561, 0.2525, 0.83], ["O", 0.4473, 0.1174, 0.8284], ["In", 0.4758, 0.6461, 0.6787], ["In", 0.6268, 0.4983, 0.7461], ["In", 0.0372, 0.4708, 0.757], ["O", 0.6477, 0.1764, 0.7015], ["O", 0.6799, 0.3382, 0.6491], ["In", 0.7398, 0.7149, 0.8133], ["O", 0.5418, 0.6414, 0.7232], ["O", 0.341, 0.1787, 0.9638], ["O", 0.1591, 0.3345, 0.6461], ["O", 0.9621, 0.8046, 0.812], ["O", 0.7703, 0.9122, 0.8284], ["O", 0.9777, 0.4797, 0.6487], ["O", 0.4889, 0.0039, 0.648], ["O", 0.9808, 0.2894, 0.6937], ["O", 0.3389, 0.3984, 0.9069], ["In", 0.2936, 0.7378, 0.8719], ["O", 0.1928, 0.8797, 0.7251], ["In", 0.3151, 0.0125, 0.9353], ["O", 0.1029, 0.1095, 0.7158], ["O", 0.7876, 0.9764, 0.7063], ["In", 0.1883, 0.2293, 0.8756], ["Hf", 0.2773, 0.117, 0.7415], ["O", 0.1585, 0.8009, 0.8496], ["In", 0.144, 0.4901, 0.675], ["O", 0.1941, 0.0659, 0.905], ["Hf", 0.718, 0.2288, 0.9355], ["In", 0.8935, 0.3144, 0.8309], ["In", 0.0482, 0.8908, 0.8796], ["In", 0.4872, 0.5522, 0.8764], ["O", 0.9097, 0.5148, 0.8412], ["O", 0.748, 0.1338, 0.8547], ["O", 0.8539, 0.2981, 0.7391], ["In", 0.249, 0.4434, 0.8171], ["O", 0.5034, 0.0105, 0.9628], ["O", 0.8358, 0.1678, 0.9631], ["O", 0.1814, 0.0836, 0.7823], ["O", 0.2946, 0.4509, 0.6968], ["O", 0.1251, 0.3264, 0.7535], ["In", 0.7242, 0.9478, 0.8763], ["Hf", 0.5292, 0.3346, 0.8246], ["In", 0.5395, 0.0956, 0.8743], ["O", 0.4317, 0.0719, 0.7555], ["O", 0.9931, 0.9768, 0.9642], ["In", 0.6439, 0.0067, 0.6781], ["O", 0.6583, 0.3319, 0.965], ["O", 0.1552, 0.3106, 0.9634], ["In", 0.6504, 0.2096, 0.7572], ["O", 0.6329, 0.3148, 0.8585], ["O", 0.3564, 0.3382, 0.8424], ["O", 0.5655, 0.8961, 0.77], ["O", 0.3236, 0.6583, 0.6498], ["O", 0.4083, 0.5146, 0.7854], ["Hf", 0.8255, 0.3516, 0.686], ["O", 0.3409, 0.6635, 0.9608], ["In", 0.485, 0.3583, 0.9347], ["O", 0.1631, 0.6094, 0.9075], ["O", 0.4026, 0.3331, 0.7389], ["O", 0.958, 0.6156, 0.7664], ["In", 0.1808, 0.1948, 0.6741]]}, "definitions": "The barrier for holes is the channel's valence edge less the insulator's, and that for electrons is the insulator's conduction edge less the channel's. By our own rule, the glass's valence edge passes over one filled level for every 20 anions, which in oxides usually puts it 0.2 to 0.7 eV under the highest, and with nitrogen can put it further. Its conduction edge passes over up to as many empty levels that are spread over fewer than ten atoms.", "run_times": ["r²SCAN and HSE06 on the channel's crystal (8 atoms): 8 s on 16 vCPUs (Intel Xeon).", "melt, quench and vibrations of the glass with PET-MAD, 6 runs (117 atoms): 931 to 2,139 s each on 4 vCPUs (AMD EPYC, Intel Xeon).", "r²SCAN relaxation of the glass in the DFT code, 6 runs (117 atoms): 132 to 347 s each on 16 vCPUs (AMD EPYC, Intel Xeon).", "levels of the glass in the DFT code, once with HSE06 and twice with dielectric-dependent PBE0, 6 runs (117 atoms): 385 to 1,039 s each on 16 vCPUs (AMD EPYC, Intel Xeon).", "melt and quench of the insulator on the channel with PET-MAD, 10 runs (284 atoms): 746 to 1,629 s each on 16 vCPUs (AMD EPYC, Intel Xeon).", "r²SCAN relaxation of the stack in the DFT code, 10 runs (380 atoms): 308 to 1,079 s each on 16 vCPUs (AMD EPYC, Intel Xeon)."]}